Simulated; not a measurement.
{"formula": "CaCu4As3", "space_group": "P4/mmm", "property": "electric field gradients and quadrupole couplings", "method": {"name": "r²SCAN", "program": "dft", "known_error": "In our tests on 74 crystals, 83 quadrupole couplings of various elements lay typically 10% from the measured ones, and within 25% four times in five, though small ones can be far off."}, "notes": ["The gradients are for atoms at rest. Vzz is the tensor's principal value of largest size. A coupling is the size of eQVzz/h, for the isotope's tabulated quadrupole moment Q (Stone, IAEA, INDC(NDS)-0833, 2021). A site's number counts its element's sites in the structure's order."], "caution": "Some of these results are doubtful; see the notes after them.", "values": {"sites": {"Ca": {"Vzz_1e21_V_per_m2": -0.14, "asymmetry": 0.0, "isotope": "43Ca", "quadrupole_coupling_size_MHz": 0.136, "highest_NQR_line_MHz": 0.029}, "Cu": {"Vzz_1e21_V_per_m2": 0.95, "asymmetry": 0.63, "Vzz_axis": "at right angles to c", "isotope": "63Cu", "quadrupole_coupling_size_MHz": 5.08, "highest_NQR_line_MHz": 2.7}, "As1": {"Vzz_1e21_V_per_m2": -0.93, "asymmetry": 0.0, "isotope": "75As", "quadrupole_coupling_size_MHz": 7.0, "highest_NQR_line_MHz": 3.5}, "As2": {"Vzz_1e21_V_per_m2": 20.0, "asymmetry": 0.0, "isotope": "75As", "quadrupole_coupling_size_MHz": 150, "highest_NQR_line_MHz": 75.2}}}, "structure": {"cell": {"a": 4.112, "c": 7.889}, "sites": [["Ca", "1a", 0, 0, 0], ["Cu", "4i", 0, 0.5, 0.3244], ["As", "1b", 0, 0, 0.5], ["As", "2h", 0.5, 0.5, 0.16]], "relaxed_in": "r²SCAN", "starting_structure": "a calculated one from the Alexandria database"}, "ground_state": {"method": "r²SCAN", "program": "dft", "energy_above_hull_meV_per_atom": 18, "magnetic_order": "none"}, "notes_on_the_results": {"notes": ["By Löwdin's projections, Cu's d orbitals hold 9.76 electrons, and dxy + dx²−y² − (dxz + dyz)/2 − dz² is 0.00, with z along the axis of Vzz. These counts move charge from anions to cations, so they compare only between sites with like neighbours, and to about 0.03 electron. A positive imbalance makes Vzz more positive, but uneven p orbitals, which aren't counted, often outweigh it.", "At Ca, As1 and As2, a coarser mesh of k-points may change the gradient by up to a quarter, or by 0.04 × 10²¹ V/m² where it is small."]}, "run_times": {"this_property": ["r²SCAN single point with electric field gradients (8 atoms, 2,800 k-points): 18 s on 16 vCPUs (AMD EPYC).", "r²SCAN single point with electric field gradients (8 atoms, 1,352 k-points): 25 s on 4 vCPUs (AMD EPYC).", "r²SCAN single point (8 atoms, 648 k-points): 20 s on 4 vCPUs (AMD EPYC).", "Together these used 7.8 vCPU-minutes."]}}